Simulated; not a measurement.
{"formula": "Fe2B", "space_group": "I4/mcm", "property": "dilute substitutional solute", "of": {"solute": "S"}, "method": {"name": "r²SCAN supercell, relaxed in a fixed cell and corrected for its strain", "program": "dft", "known_error": "In pure non-magnetic metals, plain r²SCAN missed 22 measured heats of solution by 0.13 eV on average and up to 0.5, 32 changes of volume by 0.6 Å³ and up to 3.8, with transition metals' the worst, and 18 bindings with a vacancy by 0.07 eV and up to 0.2, and all three heats at saturation were 0.3 to 0.7 eV too high; no compound was checked; no magnet was checked in this functional."}, "notes": ["One atom of S took the place of one of B or Fe in a ferromagnetic supercell of 96 atoms that repeats every 10.2 Å, and the atoms were relaxed in the fixed cell. Each of two unlike sites was calculated.", "No site between the atoms was calculated. Each relaxation kept its starting symmetry, so a lower form with less would have been missed. Zero-point motion and the entropy of vibrations are left out.", "The remaining notes are on the crystal's structure and ground state.", "r²SCAN can give a metal moments that are too large, or that the real one lacks, and can choose the wrong order."], "caution": "Some of these results are doubtful; see the notes after them.", "values": {"replaces": "B", "heat_of_solution_from_its_element_eV": 0.93, "chemical_potential_of_the_replaced_atom_for_that_heat_from_its_element_eV": -0.73, "heat_of_solution_at_saturation_eV": 2.03, "change_of_volume_Å3_per_solute_atom": 5.7}, "structure": {"cell": {"a": 5.09, "c": 4.238}, "sites": [["Fe", "8h", 0.1675, 0.6675, 0], ["B", "4a", 0, 0, 0.25]], "relaxed_in": "r²SCAN", "starting_structure": "a measured one from the Crystallography Open Database"}, "ground_state": {"method": "r²SCAN", "program": "dft", "energy_above_hull_meV_per_atom": 0, "magnetic_order": "ferromagnetic"}, "notes_on_the_results": {"notes": ["Its heat of solution on B is 0.93 eV, counted from orthorhombic S₈ (space group Fddd). That is for the growth of the host that favours the solute most, with a chemical potential, counted from the element at 0 K, of −0.73 eV for B, in equilibrium with elemental Fe. It would be 3.28 eV on Fe, in the growth that favours each. At saturation the heat on B is 2.03 eV, with chemical potentials, counted from the elements at 0 K, of −1.10 eV for S and −0.73 eV for B, in equilibrium with elemental Fe and solid FeS from the Materials Project. The higher that is, the less dissolves.", "Relaxing moves the nearest atoms: 2 B by 0.21 Å outwards on average; 8 Fe by 0.07 Å outwards on average. By the cell's stress and the host's bulk modulus, each atom of S would swell the crystal by 5.7 Å³, or 62% of a mean atom's volume. For the fixed cell's strain, 0.02 eV has been taken off its energy there. For so large a misfit, larger cells changed the heats by up to 0.2 eV in our tests. The S has next to no moment. It changes the crystal's net moment by −1.43 μB.", "The remaining notes are on the crystal's structure and ground state.", "Learned potentials relaxed some other structures of this formula and put them higher, and DFT didn't calculate them, so one may still be lower."]}, "run_times": {"this_property": ["Choice of a supercell: 2 s on 16 vCPUs (Intel Xeon).", "r²SCAN single point, 4 runs (spin-polarised): from 48 s (6 atoms, 3,200 k-points) to 7.2 min (96 atoms, 200 k-points) on 16 vCPUs, summing to 9.9 min.", "r²SCAN single point (96 atoms, 200 k-points, spin-polarised): 7.6 min on 32 vCPUs (AMD EPYC).", "r²SCAN relaxation in a fixed cell, 4 runs (96 atoms, 16 k-points, spin-polarised): from 93 s (4 steps) to 3.3 min (7 steps) on 16 vCPUs (AMD EPYC), summing to 8.8 min.", "Together these used 9.1 vCPU-hours.", "Its runs, timed or not, include those on the perfect crystal, but not any shared ones behind its elements' energies and its competing phases."]}}